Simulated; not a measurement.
{"defect": "a vacancy of O", "passivant": "H and F", "place": "0.1 Å into the amorphous SiO₂ from interface 1, the upper (001) face of Si₀.₇₅Ge₀.₂₅ under SiO₂", "stack": "HfO₂/SiO₂ on Si₀.₇₅Ge₀.₂₅(001)", "series": ["the passivants of one O vacancy (at O99, a vacancy of O) in a stack of HfO₂/SiO₂ on Si₀.₇₅Ge₀.₂₅(001), by the passivant", "H and F, at the vacancy that O99 leaves in a stack of HfO₂/SiO₂ on Si(001), and in stacks of the same bonding, by the channel's share of Ge"], "model": "The clean cell has 289 atoms and is 10.9 × 10.9 Å in the plane. It repeats 16 Å of Si₀.₇₅Ge₀.₂₅, 6 Å of amorphous SiO₂, 10 Å of amorphous HfO₂ and 6 Å of amorphous SiO₂, with no vacuum. The cell is a periodic stack of 16 Å of Si₀.₇₅Ge₀.₂₅(001), at Si's r²SCAN lattice in the plane, and 10 Å of amorphous HfO₂, of about 9.5 g/cm³, with 6 Å of amorphous SiO₂ between them on each side. The alloy is ordered, and its outermost plane on each face is all Si. The channel's two faces have 24 Si–O and 4 Si–H bonds, and 2 Si–Si between their own atoms. The film has just enough oxygen to close every shell. The learned potentials NEP89 and PET-MAD melted the film and cooled it over about 160 ps, with restraints that kept the faces' chosen bonds, the layers and a small dipole, and kept it from crystallising. It was chosen from several such quenches for a clean gap and a weak field in the channel, in r²SCAN, as HfO₂/SiO₂ on Si(001), whose elements were then changed. r²SCAN made and undid 12 defects in it, to let it settle, and relaxed its atoms and its period. A real interface has many local structures, and this is only one model.", "method": "Plane-wave PAW DFT in our DFT code, with waves that fade out about a cutoff of 510 eV and end at 561, the one k-point (¼, ¼, ¼) and 0.01 eV of Gaussian smearing. The meta-GGA r²SCAN and the screened hybrid HSE06 each relaxed all the atoms, at a fixed lattice. The learned potential PET-MAD, which knows no charge, relaxed 48 starts of the bare defect and 54 with the passivant, and proposed their forms. Rough neutral single points, and then the relaxed states' orbitals, suggested which charges could be stable with the Fermi level between about -1.6 and 2.5 eV on HSE06's scale below. No charge past ±4 was tried, nor past ±2 in a cell that differs from the clean one only by an O atom or an added H. r²SCAN relaxed the likeliest forms, and any that were built by rule, with the charge +2, 0, −1 or −2 when bare and 0 with the passivant. In each charge that the bare defect or the passivated one held, it also relaxed any new form among the lowest two that another learned potential found from those forms and 32 or more distortions. For the bare and the passivated defect that search had two rounds, whose starts and forms are counted together, repeats included. The second had more and other distortions, and handed up to twice as many forms to r²SCAN. HSE06 relaxed the lowest of them, and further starts. Each charge's lowest state was then solved again with a free spin and a search for lower electronic states. A charge counts only if it stays at the defect, and its periodic images are removed by this study's own solution of Komsa and Pasquarello's model for layered dielectrics. The single points are only of the charges that HSE06 holds. So small a cell can't show a shallow level. A layer's band edges are calculated apart, in the same functional on a k-mesh, and lined up by the potential at its inner atoms. They are the bulk material's, and lack a thin layer's confinement, though a monolayer's are those of the lone sheet. A crystal's have r²SCAN's shift from spin–orbit coupling, which nothing else has, and a glass's lie in the tails of its bands. No energy has vibrations or temperature.", "known_errors": "Against 10 measured activation energies of H₂'s reaction with dangling bonds and of the H's loss, with zero-point terms, HSE06 was 0.35 eV off on average (16% of their size). That missed our marks, but beat predicting no change between like cases. The others' mean misses were: HISS 0.36 eV (17%), r²SCAN 0.39 eV (18%). At the Si and Ge of a channel, its barriers counted from H₂ in the gas were on average 0.33 eV too low (21%), and its energies to free an H atom 0.48 eV too high (18%). Some of the measured barriers count from H₂ dissolved in the oxide, which could move that first error by 0.1 eV (6%) either way. Those are all in Si, SiGe, SiC or SiO₂, and no other material's, passivant's or step's energy was checked. r²SCAN's anharmonic X–H stretches were on average 2.6% from 12 measured ones, some of them on free surfaces. That failed our check, as it did no better between like cases than predicting no change. Against 10 measured levels of dangling bonds at Si and SiC under SiO₂, HSE06 was 0.58 eV off on average (28% of the gap). That failed our check, as it did no better between like cases than predicting no change. On Si its +1/0 levels were on average 0.31 eV too low (28%), and its 0/−1 levels 0.13 eV too high (12%). On SiC those of a C adatom over a second-layer C, which may not be the measured centre, were 2.01 eV too high (62%). Against 46 measured levels of main-group defects in bulk crystals, placed in the middle of such stacks' channels, HSE06 gave a value for 43, and was 0.13 eV off on average (7% of the gap). That missed our marks, but beat predicting no change between like cases. Against 24 measured levels of transition metals placed likewise, HSE06 was 0.18 eV off on average (13% of the gap). That passed our check. Against 9 measured levels in insulators, which are less surely assigned, HSE06 gave a value for 7, and was 0.54 eV off on average (8% of the insulator's calculated gap), mostly too low. That missed our marks, but beat predicting no change between like cases. Against 36 measured valence offsets at insulators, HSE06 was 0.73 eV off on average (36% of their size), mostly too low. That missed our marks, but beat predicting no change between like cases. HSE06's isotropic hyperfine couplings were a median of 22% from 9 measured ones. That missed our marks, but beat predicting no change between like cases. This stack's HSE06 barrier for holes from amorphous HfO₂ into amorphous SiO₂, as a mean over its interfaces, is 0.54 eV (53%) under the median of 2 laboratories' measurements. A 4×4 k-mesh moved r²SCAN's formation energies of seven defects by up to 0.03 eV (about 1%) in a stack on Si that is 12 Å wide, and a Si vacancy's by 0.18 eV (about 5%) in one of 11 Å. The search for forms had one round unless the method says two, and it can miss a lower one, above all in a glass. After one round, a harder search put some charge over 0.1 eV lower in r²SCAN in 18 of 70 random defects, by 0.55 eV on average (19% of those formation energies) and up to 1.3. After two, a third round did so in 8 of 50 others, by 0.47 eV on average (23% of those formation energies) and up to 1.0. A state with fewer than two unpaired electrons had our DFT code's light search for lower electronic states, and its standard one lowered none of 180 such states. In 139 defects, VASP's r²SCAN levels on the same structures differed by 0.02 eV on average (0.8% of the first layer's HSE06 gap). In 73 cases drawn at random, a wider search from another seed found a passivated form over 0.1 eV lower in r²SCAN for 21, by up to 3.44 eV (74% of its binding energy). In 69 cases, VASP's r²SCAN binding energy on the same structures differed by 0.03 eV on average (0.5%).", "notes": ["Bare: The defect may have further levels in its own layer's wider gap, since a charge whose orbital lies in the bands of Si₀.₇₅Ge₀.₂₅ can't be kept on it here.", "Bare: At a level outside the gap of Si₀.₇₅Ge₀.₂₅, one of the two charges would in time give its carrier to those bands. It stays at the defect here, since this thin cell's gap is wider or its own atoms hold it.", "With the passivant: No other charge was run, as no form had an orbital at the defect that could take one in that range. This cell can't show a shallow level."], "conventions": "Edges, levels and orbitals count from each functional's own valence edge of Si₀.₇₅Ge₀.₂₅, where that layer comes nearest to the bare defect. A built-in field makes that edge vary with depth, which moves any energy that changes the charge. A binding energy is what it takes to remove the passivant, and a reaction energy is negative where passivation gives energy off. An energy at an edge or at mid-gap has the Fermi level there in Si₀.₇₅Ge₀.₂₅, and each defect in its lowest held charge. Atoms keep their numbers in the clean stack, added ones follow those, and z runs across the layers. Each near atom is at its periodic image nearest the defect, so a bond may cross the cell's edge. An IAO charge is an atom's charge in our DFT code's intrinsic atomic orbitals.", "band_edges_eV": {"HSE06": {"Si₀.₇₅Ge₀.₂₅": {"valence": 0.0, "conduction": 0.91}, "amorphous SiO₂": {"valence": -4.21, "conduction": 3.26}, "amorphous HfO₂": {"valence": -3.45, "conduction": 2.1}}, "HISS": {"Si₀.₇₅Ge₀.₂₅": {"valence": 0.0, "conduction": 1.17}, "amorphous SiO₂": {"valence": -4.72, "conduction": 3.82}, "amorphous HfO₂": {"valence": -3.9, "conduction": 2.45}}, "TASK": {"Si₀.₇₅Ge₀.₂₅": {"valence": 0.0, "conduction": 0.84}, "amorphous SiO₂": {"valence": -3.98, "conduction": 4.51}, "amorphous HfO₂": {"valence": -3.18, "conduction": 2.13}}, "r²SCAN": {"Si₀.₇₅Ge₀.₂₅": {"valence": 0.0, "conduction": 0.57}, "amorphous SiO₂": {"valence": -3.6, "conduction": 2.76}, "amorphous HfO₂": {"valence": -2.92, "conduction": 1.53}}, "G₀W₀ from HSE06, in the bulk crystal, on HSE06's scale, with no like correction to the defect's levels": {"known_error": "G₀W₀'s edges aren't shown to be better than the hybrids'. It has no vertex terms or vibrations, its gap of Si is 1.41 eV, or 26% over the 1.12 measured at room temperature, and a start from r²SCAN made seven crystals' gaps 6 to 15% narrower.", "Si₀.₇₅Ge₀.₂₅": {"valence": -0.55, "conduction": 0.63}}}, "binding_energy_eV": {"against a free H atom and a free F atom": {"with both in charge 0": {"HSE06": 7.09, "HISS": 7.31, "r²SCAN": 7.4}, "at the valence edge": {"HSE06": 7.09, "HISS": 7.31, "r²SCAN": 7.4}, "at mid-gap": {"HSE06": 7.09, "HISS": 7.31, "r²SCAN": 7.4}, "at the conduction edge": {"HSE06": 7.09, "HISS": 7.31, "r²SCAN": 7.4}}}, "reaction_energy_at_mid-gap_eV": {"exchanging atoms with H₂ molecules and F₂ molecules": {"HSE06": -4.04, "HISS": -4.4, "r²SCAN": -4.21}, "from HF": {"HSE06": -1.14, "HISS": -1.36, "r²SCAN": -1.4}}, "effect on the gap of Si₀.₇₅Ge₀.₂₅": {"bare, it is neutral across the gap; with the passivant, it is neutral across the gap": ["HSE06", "HISS", "r²SCAN"]}, "lowest_held_charges_as_the_Fermi_level_rises_through_that_gap": {"bare": {"HSE06": ["0"], "HISS": ["0"], "TASK": ["0"], "r²SCAN": ["0"]}, "passivated": {"HSE06": ["0"], "HISS": ["0"], "r²SCAN": ["0"]}}, "charge_transition_levels_eV": {"bare": {"0/−1, which are never the lowest together in HSE06": {"HSE06": 2.83, "HISS": 3.16, "TASK": 3.09, "r²SCAN": 2.49}, "0/−2": {"HSE06": 2.02, "HISS": 2.37, "TASK": 2.11, "r²SCAN": 1.74}, "−1/−2, which are never the lowest together in HSE06": {"HSE06": 1.21, "HISS": 1.58, "TASK": 1.12, "r²SCAN": 1.0}}, "passivated": "No deep level was found."}, "agreement_of_the_functionals": {"spread_of_the_binding_energy_at_mid-gap": "0.31 eV, or 4% of HSE06's binding energy", "all_give_the_reaction_with_the_elements_one_sign": true, "all_give_one_effect_on_the_gap": true}, "bare_at_mid-gap_in_HSE06": [{"charge": "0", "net_spin_moment_mu_B": 0, "atoms": [{"atom": "Si96", "bonds_angstrom": {"O107": 1.674, "Si88": 2.378, "Ge87": 2.461, "Si95": 2.496}, "bond_angles_degrees": [98.4, 101.8, 106.6, 111.4, 114.9, 121.8], "iao_charge": 0.57, "iao_charge_in_the_clean_stack": 1.1}, {"atom": "Si95", "bonds_angstrom": {"O106": 1.65, "Si84": 2.376, "Si85": 2.404, "Si96": 2.496}, "bond_angles_degrees": [103.3, 104.0, 108.4, 110.6, 112.2, 118.3], "iao_charge": 0.56, "iao_charge_in_the_clean_stack": 1.07}], "distances_across_the_defect_angstrom": {"Si96–Si95": 2.5}, "new_bonds_angstrom": {"Si95–Si96": 2.5}, "largest_move_of_a_host_atom_angstrom": {"within 5 Å": 0.4, "beyond": 0.12}, "included_correction_for_periodic_images_eV": 0.0}], "passivated_in_HSE06": [{"charge": "0", "net_spin_moment_mu_B": 0, "atoms": [{"atom": "H290", "bonds_angstrom": {"Si96": 1.488}, "iao_charge": -0.17}, {"atom": "F291", "bonds_angstrom": {"Si95": 1.62}, "iao_charge": -0.54}, {"atom": "Si96", "bonds_angstrom": {"H290": 1.488, "O107": 1.658, "Si88": 2.346, "Ge87": 2.428}, "bond_angles_degrees": [93.5, 99.7, 105.6, 106.0, 116.3, 128.9], "iao_charge": 0.77, "iao_charge_in_the_clean_stack": 1.1}, {"atom": "Si95", "bonds_angstrom": {"F291": 1.62, "O106": 1.623, "Si84": 2.336, "Si85": 2.383}, "bond_angles_degrees": [99.8, 100.8, 107.1, 108.5, 114.0, 124.0], "iao_charge": 1.11, "iao_charge_in_the_clean_stack": 1.07}], "distances_across_the_defect_angstrom": {"Si96–Si95": 4.1}, "new_bonds_angstrom": {"Si95–F291": 1.62, "Si96–H290": 1.49}, "largest_move_of_a_host_atom_angstrom": {"within 5 Å": 0.8, "beyond": 0.06}, "included_correction_for_periodic_images_eV": 0.0, "near_atoms_angstrom": {"Si96": [0.88, 0.75, -0.15], "F291": [-0.97, -0.97, 0.13], "O107": [0.98, 0.38, 1.46], "Ge87": [-0.93, 1.82, -1.36], "Si88": [1.82, -0.81, -1.64], "H290": [1.82, 1.89, -0.36], "Si95": [-2.17, -1.99, -0.26], "Ge80": [0.39, -2.18, -2.98], "Ge79": [-2.26, 0.49, -2.94], "O106": [-2.8, -2.28, 1.21], "Si85": [-0.95, -3.59, -1.53], "Si84": [-3.72, -0.77, -1.51], "O205": [3.33, 0.6, 2.69], "Si78": [0.4, 3.2, -2.88], "Si75": [3.19, 0.5, -3.03], "O100": [3.4, 2.7, 1.15], "Si160": [-2.6, -3.04, 2.61], "Si89": [3.52, 3.4, -0.34], "Si275": [4.31, 1.71, 2.05], "Si86": [1.85, 4.53, -1.6], "Si83": [4.59, 1.92, -1.78]}}], "hydrogen's_vibrations_in_r²SCAN": {"charge": "0", "stretches_with_only_that_bond's_atoms_moving_per_cm": [{"bond": "Si96–H290", "length_angstrom": 1.487, "with_H": {"harmonic": 2157, "anharmonic_fundamental": 2075}, "with_D": {"harmonic": 1552, "anharmonic_fundamental": 1509}}]}, "higher_forms_with_the_passivant": {"charge 0": {"r²SCAN": [{"eV_higher": 0.11, "net_spin_moment_mu_B": 0, "new_bonds_angstrom": {"Si95–H290": 1.49, "Si96–F291": 1.62}}, {"eV_higher": 0.2, "net_spin_moment_mu_B": 0, "new_bonds_angstrom": {"Si95–H290": 1.51, "Si96–F291": 1.62}}, {"eV_higher": 0.42, "net_spin_moment_mu_B": 0, "new_bonds_angstrom": {"Si95–F291": 1.62, "Si96–H290": 1.5}}]}}, "run_times": ["r²SCAN relaxation in our DFT code, 11 runs (288 to 289 atoms): 195 to 623 s each on 16 vCPUs (AMD EPYC, Intel Xeon).", "search of the defect's forms with the learned potential PET-MAD, 4 runs (288 to 290 atoms): 183 to 677 s each on 16 vCPUs (AMD EPYC, Intel Xeon).", "r²SCAN single point with a search for lower states in our DFT code, 4 runs (288 to 289 atoms): 234 to 1,680 s each on 32 vCPUs (AMD EPYC, Intel Xeon).", "r²SCAN rough single points on the proposed forms in our DFT code, 7 runs (288 to 290 atoms): 86 to 398 s each on 16 vCPUs (AMD EPYC, AMD EPYC 9755, Intel Xeon).", "r²SCAN relaxation in our DFT code, 2 runs (288 atoms): 354 to 424 s each on 32 vCPUs (AMD EPYC, Intel Xeon).", "relaxations with a learned potential, and not DFT, 6 runs (288 to 290 atoms): 6 to 13 s each on one shared H100.", "HSE06 relaxation in our DFT code (289 atoms): 642 s on 32 vCPUs (AMD EPYC).", "HSE06 single point with a search for lower states in our DFT code, 4 runs (288 to 289 atoms): 66 to 87 s each on one H200.", "HSE06 relaxation in our DFT code, 3 runs (288 atoms): 23 to 48 s each on one H200.", "HISS single point with a search for lower states in our DFT code, 3 runs (288 atoms): 81 to 100 s each on one H200.", "HISS single point with a search for lower states in our DFT code, 2 runs (289 to 290 atoms): 105 to 106 s each on one H100.", "TASK single point with a search for lower states in our DFT code, 4 runs (288 to 289 atoms): 222 to 678 s each on 32 vCPUs (AMD EPYC, Intel Xeon).", "r²SCAN relaxation in our DFT code, 6 runs (290 atoms): 15 to 19 s each on one H100.", "r²SCAN single point with a search for lower states in our DFT code (290 atoms): 22 s on one H100.", "HSE06 relaxation in our DFT code (290 atoms): 27 s on one H100.", "HSE06 single point with a search for lower states in our DFT code (290 atoms): 88 s on one H100.", "r²SCAN displacements of hydrogen in our DFT code (290 atoms): 767 s on 16 vCPUs (AMD EPYC 9755)."]}